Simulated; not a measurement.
{"formula": "RbYTe2", "space_group": "P6_3/mmc", "property": "lattice thermal conductivity", "of": {"temperature_K": 300}, "method": {"name": "the phonons' Boltzmann equation with three-phonon, four-phonon and isotope scattering, and wave-like tunnelling between branches, on forces from r²SCAN+rVV10", "program": "The DFT code, phono3py 4.13 and FourPhonon 1.3, with our own scripts for the force constants", "known_error": "In our test of r²SCAN near 300 K on 44 crystals that are bonded in three dimensions, it lay typically 13% above single crystals' measured values and 50% above polycrystals', and one in ten was off by a factor of 2."}, "notes": ["The crystal is taken as perfectly ordered, and any mixing of its elements on one kind of site, as in a solid solution, would usually lower the conductivity, and greatly if their masses differ widely.", "The conductivity is a mean over directions, for the perfect lattice as it is at 0 K, whether or not that survives to this temperature.", "The force constants were fitted to the forces in 78 randomly displaced supercells, with Born charges found by perturbation theory with r²SCAN.", "The strongest bonds set the cubic forces' share, which says little of a loosely held atom.", "The carriers' medians are weighted by the heat that each mode carries, and that of the free path needn't be the product of the other two. These medians follow whichever modes still carry the heat, so more scattering can raise them.", "Branches are counted from the lowest at each wavevector.", "The phonons' mesh has 1,445 wavevectors, and a listed mode's share of the heat is that of all its equivalent wavevectors together. The modes nearest Γ also stand for the longer waves that the mesh misses, so their shares, and those of the lowest frequencies, depend on the mesh.", "Tunnelling between branches is in the conductivity, and is left out of the shares of the heat and of the medians.", "Wavevectors q are in the reciprocal axes of the conventional cell.", "The values leave out spin–orbit coupling.", "The remaining notes are on the crystal's structure and ground state.", "The gap in r²SCAN+rVV10 is typically 20 to 30% too narrow, by our tests.", "With spin–orbit coupling a gap in r²SCAN+rVV10 is usually too narrow, so it needn't be nearer the real one than the gap without."], "caution": "Some of these results are doubtful; see the notes after them.", "values": {"conductivity_W_per_m_K": 2.7, "conductivity_by_axis_W_per_m_K": {"a": 3.1, "b": 3.1, "c": 2.0}, "isotopically_pure_conductivity_W_per_m_K": 2.8, "conductivity_in_100_nm_grains_W_per_m_K": 2.0, "conductivity_by_axis_within_one_100_nm_grain_W_per_m_K": {"a": 2.3, "b": 2.3, "c": 1.6}, "frequency_below_which_heat_is_carried_in_100_nm_grains_cm-1": {"50%": 56, "90%": 132}, "percent_of_heat_by_the_lowest_three_branches_in_100_nm_grains": 41, "lattice_thermal_diffusivity_mm2_per_s": 2.5, "isochoric_heat_capacity_MJ_per_m3_K": 1.1, "heat_carriers": {"median_free_path_nm": 16, "median_speed_km_per_s": 1.5, "median_lifetime_ps": 11, "percent_of_heat_capacity_that_carries_half_the_heat": 5.7}, "frequency_below_which_heat_is_carried_cm-1": {"50%": 49, "90%": 98}, "percent_of_heat_by_frequency_cm-1": {"0 to 20": 20, "20 to 40": 17, "40 to 60": 28, "60 to 80": 16, "80 to 100": 8, "100 to 120": 1, "120 to 140": 1, "140 to 160": 5, "over 160": 2}, "percent_of_heat_by_branch": {"1": 21, "2": 12, "3": 19, "4": 7, "5": 9, "6": 6, "7 to 24": 26}, "modes_that_carry_the_most_heat": [{"branch": 3, "at": "q = (1/17, 0, 0)", "equivalent_wavevectors": 6, "frequency_cm-1": 17, "speed_km_per_s": 3.3, "lifetime_ps": 110, "percent_of_heat": 5.4}, {"branch": 1, "at": "q = (1/17, 0, 0)", "equivalent_wavevectors": 6, "frequency_cm-1": 10, "speed_km_per_s": 1.9, "lifetime_ps": 320, "percent_of_heat": 4.7}, {"branch": 1, "at": "q = (1/17, 0, 1/5)", "equivalent_wavevectors": 12, "frequency_cm-1": 12, "speed_km_per_s": 1.9, "lifetime_ps": 140, "percent_of_heat": 3.2}, {"branch": 3, "at": "q = (0, 0, 1/5)", "equivalent_wavevectors": 2, "frequency_cm-1": 13, "speed_km_per_s": 3.3, "lifetime_ps": 120, "percent_of_heat": 1.5}, {"branch": 3, "at": "q = (1/17, 1/17, 0)", "equivalent_wavevectors": 6, "frequency_cm-1": 29, "speed_km_per_s": 3.1, "lifetime_ps": 38, "percent_of_heat": 1.1}, {"branch": 3, "at": "q = (1/17, 0, 1/5)", "equivalent_wavevectors": 12, "frequency_cm-1": 22, "speed_km_per_s": 3.3, "lifetime_ps": 14, "percent_of_heat": 1.1}, {"branch": 2, "at": "q = (1/17, 0, 1/5)", "equivalent_wavevectors": 12, "frequency_cm-1": 13, "speed_km_per_s": 1.9, "lifetime_ps": 38, "percent_of_heat": 1.0}, {"branch": 5, "at": "q = (2/17, 1/17, 1/5)", "equivalent_wavevectors": 24, "frequency_cm-1": 45, "speed_km_per_s": 2.6, "lifetime_ps": 13, "percent_of_heat": 0.9}], "heat_capacity_weighted_anharmonic_linewidth_percent_of_frequency": 1.4, "cubic_forces_at_classical_thermal_displacements_percent_of_harmonic": 21, "four_phonon_percent_of_heat_carrying_phonons_scattering": 10, "tunnelling_percent_of_conductivity": 3}, "structure": {"cell": {"a": 4.48, "c": 16.929}, "sites": [["Rb", "2c", "1/3", "2/3", 0.25], ["Y", "2a", 0, 0, 0], ["Te", "4f", "1/3", "2/3", 0.6009]], "relaxed_in": "r²SCAN+rVV10", "starting_structure": "a calculated one from the Materials Project"}, "ground_state": {"method": "r²SCAN+rVV10", "program": "dft", "energy_above_hull_meV_per_atom": 0, "magnetic_order": "none"}, "notes_on_the_results": {"notes": ["The conductivity would be 13% higher without four-phonon scattering, and 4% lower in the relaxation-time approximation.", "Our own correction for the longest sound waves, which phono3py's mesh samples poorly, gives 8% of the conductivity.", "The grains' walls are taken to scatter every phonon. The conductivity in grains includes 0.09 W/(m K) of tunnelling, which was calculated again with the walls' scattering added to the modes' widths. The values by axis within one grain include tunnelling.", "Tunnelling isn't calculated again for the mean values without four-phonon scattering and with one isotope of each element, but is held at 0.09 W/(m K).", "By the fitted force constants, the lowest optical mode at Γ is 31 cm⁻¹, moving the atoms mostly perpendicular to c, with 71% of its kinetic energy on Te and 29% on Y; and the lowest mode of the waves that double the cell, at A, is 20 cm⁻¹, moving the atoms mostly perpendicular to c, with 62% of its kinetic energy on Te, 23% on Y and 15% on Rb. Under 40 cm⁻¹ the fit can be off by tens of cm⁻¹, and can hide a weak instability. A mode can be low because its atoms are heavy, so these shares needn't show which atom is held most loosely.", "A separate calculation of its harmonic spectrum, by frozen waves, found no imaginary mode at its own wavevectors."]}, "run_times": {"this_property": ["Drawing of randomly displaced supercells: 1 s on 4 vCPUs (AMD EPYC).", "r²SCAN+rVV10 single point, 66 runs: from 5 s (32 atoms, 6 k-points) to 29 s (40 atoms, 20 k-points) on 16 vCPUs (AMD EPYC), summing to 13 min.", "r²SCAN+rVV10 single point, 16 runs: from 21 s to 29 s (both of those: 24 atoms, 8 k-points) on 4 vCPUs (AMD EPYC), summing to 6.3 min.", "r²SCAN DFPT permittivity and Born charges with their ground state (8 atoms, 72 k-points, 128-point k-mesh for the density and further k-points of its own for the field's response): 23 s on 16 vCPUs (AMD EPYC).", "phono3py and FourPhonon, phonon Boltzmann transport with three-phonon scattering and randomly sampled four-phonon processes, after a fit of force constants to given forces (8 atoms, 1,445 three-phonon q-points): 7.2 min on 16 vCPUs (AMD EPYC).", "Together these used 6.0 vCPU-hours."]}}